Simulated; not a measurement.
{"formula": "Hf6RhSb2", "space_group": "P-62m", "property": "electron–phonon coupling and superconductivity", "method": {"name": "Harmonic phonons and their coupling to the electrons by linear response in r²SCAN, without spin–orbit coupling, and then the isotropic Eliashberg equations, with an assumed μ* of 0.13, the conventional value (arXiv:cond-mat/9604124), which we take at the phonons' root mean square energy", "program": "dft", "known_error": "In our tests on 39 superconductors it gave 0.3 to 5.5 times the measured transition temperature, and typically 1.3 times, on 20 its λ was typically 1.5 times the value inferred from experiment, and a few metals that hardly superconduct, or don't, got transitions of up to 12 K."}, "notes": ["The mesh of phonons stands for a supercell 14 Å wide. The electrons' smearing of 0.4 eV, with which the phonons were calculated, can hide a weak charge-density wave. For the sums over the Fermi surface, the phonons and their coupling were interpolated onto a much denser mesh.", "A transition temperature of zero means that none was found down to 0.1 K.", "Our own script gets the gap at 0 K, which is Δ and not 2Δ, from the isotropic transition by Mitrović's fit, the coherence length from that gap, and the penetration depth from λ and the plasma energy, as means over directions for a crystal without defects."], "caution": "Some of these results are doubtful; see the notes after them.", "structure": {"cell": {"a": 7.782, "c": 3.599}, "sites": [["Hf", "3f", 0.4018, 0, 0], ["Hf", "3g", 0.7516, 0, 0.5], ["Rh", "1a", 0, 0, 0], ["Sb", "2d", "1/3", "2/3", 0.5]], "relaxed_in": "r²SCAN", "starting_structure": "a calculated one from the Open Quantum Materials Database"}, "values": {"electron_phonon_coupling_lambda": 0.38, "lambda_by_the_element_that_moves": {"Hf": 0.28, "Rh": 0.05, "Sb": 0.05}, "three_lowest_branches_share_of_lambda_percent": 29, "most_strongly_coupled_share_of_the_zone_that_gives_half_of_lambda_percent": 30, "superconducting_temperature_K": 0.15, "superconducting_temperature_at_other_mu_star_K": {"0.10": 0.4, "0.16": 0}, "superconducting_temperature_anisotropic_K": 0.17, "superconducting_temperature_by_mcmillans_formula_K": 0.17, "superconducting_temperature_by_allen_and_dynes_formula_K": 0.18, "superconducting_gap_meV": 0.023, "london_penetration_depth_nm": 66, "coherence_length_nm": 2900, "sommerfeld_coefficient_with_phonon_enhancement_mJ_per_K2_per_mol_of_formula_units": 15, "states_of_both_spins_at_fermi_level_per_eV_per_atom": 0.5, "plasma_energy_eV": 3.5, "root_mean_square_fermi_speed_1e6_m_per_s": 0.45, "coupling_weighted_logarithmic_mean_phonon_energy_meV": 12, "coupling_weighted_root_mean_square_phonon_energy_meV": 14, "lambda_times_mean_square_phonon_energy_meV2": 71, "phonon_energy_below_which_half_of_lambda_lies_meV": 11, "highest_phonon_energy_meV": 25}, "ground_state": {"method": "r²SCAN", "program": "dft", "energy_above_hull_meV_per_atom": 0, "magnetic_order": "none"}, "notes_on_the_results": {"notes": ["The anisotropic transition temperature is from equations that let the gap vary over the Fermi surface, and follow the density of states away from the Fermi level. At a quarter of that temperature, the middle 90% of the states at the Fermi level have gaps of 0.017 to 0.031 meV, a spread of 53% of their mean. With a transition under 1 K, that spread is unsure, and isn't among the values.", "With an eighth of the points on the mesh for the Fermi surface, λ comes out within 1%, and the transition within 0.1 K. The full mesh's density of states is within 3% of the converged one. The phonons' own mesh wasn't refined."]}, "run_times": {"this_property": ["r²SCAN single point, 2 runs (9 atoms): 20 s (63 k-points) and 54 s (686 k-points) on 4 vCPUs (Intel Xeon).", "r²SCAN relaxation (9 atoms, 275 k-points, 6 steps): 55 s on 4 vCPUs (Intel Xeon).", "r²SCAN DFPT electron–phonon coupling with its ground state, Boltzmann resistivity and Eliashberg equations (9 atoms, 128 k-points, 16-point q-mesh, 3,456-point fine k- and q-mesh): 12 min on 60 vCPUs (Intel Xeon).", "Together these used 13 vCPU-hours."]}}